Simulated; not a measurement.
{"material": "A free film of monoclinic (P2₁/c) HfO2 with (100) faces, 6 layers of cations thick, at +3% biaxial strain, bare", "series": ["A free film of monoclinic (P2₁/c) HfO2 with (100) faces, 6 layers of cations thick, bare. What changes is the strain.", "A free film of HfO2 with faces that come from the fluorite cube's {100}, 6 layers of cations thick, at +3% biaxial strain, bare. What changes is the phase and its face.", "A free film of a compound in the phase monoclinic (P2₁/c) with (100) faces, 6 layers of cations thick, at +3% biaxial strain, bare. What changes is the compound."], "method": "Plane-wave PAW DFT in VASP 6.6.1, with static nuclei and a 600 eV cutoff, on a neutral periodic film of Hf12O24 with 14 Å of vacuum and a dipole correction. It was cut from the crystal's r²SCAN+rVV10 structure (indexed on a cell of 5.087, 5.183 and 5.249 Å at 90.0°, 99.3° and 90.0°), with a face of 5.338 × 5.406 Å at 90.0°. Energies are on a 2×2 k-mesh that is shifted off Γ. Levels are on a 2×2 one with Γ, which can miss a band's edge, and so are HSE06's energies, as differences from r²SCAN+rVV10's. One-shot HSE06 is HSE06's energy and levels on r²SCAN+rVV10's orbitals, without self-consistency. There is no vibrational energy, substrate or electrode. The learned potential PET-MAD, with an electrostatic term of ours, relaxed 318 arrangements of a face on 2 cuts of the crystal, with the inside held, and then 27 whole films. It also relaxed 4 starts made from the forms that like films take at another thickness or strain, in a smaller cell or in a like compound. With steps from PET-MAD, r²SCAN+rVV10 relaxed 1 structure. No larger cell was searched, and no other phase unless this film or a like one fell into it. Every atom was free, with no symmetry. The other functionals' values are single points on that structure and on its crystal's. By our own marks, a film keeps its phase if at most a twentieth of its middle layers' bonds break, as few are new, and as vectors they lie within 0.42 Å of the crystal's on average. A bond that moves by over 1.2 Å counts as broken.", "known_errors": ["r²SCAN+rVV10's bare surface energies, as means over Wulff shapes, against 17 measured on oxides, nearly all by calorimetry on powders: 28% off on average (our mark is 25%), and 7 are too large in size; the changes between them are 79% off (mark 50%), and 37 of 49 go the right way. This missed our marks. The measurements disagree too: monoclinic ZrO2 has 3.45 J/m² by its heat of solution (Radha et al., 2009), and 1.93 by that of adsorbing water (Drazin and Castro, 2015).", "r²SCAN+rVV10's shifts of the outer atoms, against 18 from diffraction on TiO2, Al2O3, MgO and ZnO: 64% off on average (our mark is 40%), and 12 are too large in size; 16 of 18 have the right sign. This missed our marks.", "The crystals' ionisation energies in HSE06, one-shot or self-consistent, against 9 from photoemission on oxides and GaN: 7% off on average (our mark is 10%), and 3 are too large in size; the changes between them are 71% off (mark 50%), and 24 of 27 go the right way. This missed our marks.", "A search with twice the effort, from another seed, found a lower form, by over 0.02 J/m², in 0 of 40 bare films that keep their phase. The largest gain was 0.00 J/m², or 0% of their mean surface energy.", "The records give the forms so found, but a film with no such start may have missed as much.", "In PBEsol, Quantum ESPRESSO's energies for each area differ from VASP's by 1.1% on average, in 82 of our bare films.", "On average over the 348 of our bare HfO2 films that had both, one-shot HSE06 differs from self-consistent HSE06 by 0.3% in the energy for each area, +0.05 eV (+0.6%) in the ionisation energy and +0.13 eV (+2.5%) in the gap.", "Another code, our DFT code, with its own PAW files, puts the polar, antipolar and tetragonal crystals' r²SCAN+rVV10 energies over the monoclinic's within 2.1 meV per cation of VASP's, and within 3.5%."], "thickness_at_the_crystal's_density_nm": 1.47, "r²SCAN+rVV10_phase": "Of the 40 bonds that its middle has as cut, it has broken 0, and it has made 0 new. As vectors they lie 0.03 Å from the crystal's. The coordination there is 6.6. So it keeps its phase.", "energies": {"about": "The film's energy over that of its crystal under the same strain, for the area of its two faces, so it's their mean.", "surface_energy_J_per_m2": {"r²SCAN+rVV10": 2.068, "r²SCAN": 1.842, "PBEsol": 1.697, "LDA": 1.901, "one-shot HSE06": 1.706, "HSE06": 1.702, "spread_as_percent_of_the_main_value": 18}, "the_compound's_usual_phase": "monoclinic (P2₁/c)", "the_film's_energy_over_that_phase's_crystal_meV_per_cation": {"r²SCAN+rVV10": 699.2, "r²SCAN": 619.1, "PBEsol": 580.5, "LDA": 681.7, "one-shot HSE06": 587.0, "HSE06": 585.8}, "its_own_crystal's_part_of_that_meV_per_cation": {"r²SCAN+rVV10": 78.3, "r²SCAN": 66.0, "PBEsol": 70.8, "LDA": 110.8, "one-shot HSE06": 74.8, "HSE06": 74.7}}, "r²SCAN+rVV10_stress": {"about": "The film's stress beyond its crystal's, as the mean of its two faces. It's positive where a face would shrink, and x is along the cell's first axis.", "surface_stress_N_per_m": {"xx": -0.77, "yy": -0.11, "xy": 0.0}, "the_crystal's_own_GPa": {"xx": 12.88, "yy": 10.7, "xy": -0.01}}, "levels_eV": {"the_top's_vacuum_over_the_bottom's": {"r²SCAN+rVV10": 0.0, "r²SCAN": 0.0, "PBEsol": 0.0, "LDA": 0.0, "HSE06": 0.0}, "about_the_edges": "Against the vacuum beside each face. The film's own edges are its last filled and first empty levels, wherever in the film they lie. The crystal's edges are those of the bulk, placed by the mean potential at the middle layers' cations, so they leave out surface states and confinement.", "the_film's_own_edges": {"r²SCAN+rVV10": {"top": {"ionisation_energy": 7.6, "electron_affinity": 3.5}, "bottom": {"ionisation_energy": 7.59, "electron_affinity": 3.5}, "gap": 4.1}, "one-shot HSE06": {"top": {"ionisation_energy": 8.33, "electron_affinity": 3.04}, "bottom": {"ionisation_energy": 8.32, "electron_affinity": 3.04}, "gap": 5.29}, "HSE06": {"top": {"ionisation_energy": 8.31, "electron_affinity": 3.15}, "bottom": {"ionisation_energy": 8.3, "electron_affinity": 3.15}, "gap": 5.15}}, "the_crystal's_edges": {"r²SCAN+rVV10": {"top": {"ionisation_energy": 7.93, "electron_affinity": 3.54}, "bottom": {"ionisation_energy": 7.93, "electron_affinity": 3.53}, "gap": 4.4}, "one-shot HSE06": {"top": {"ionisation_energy": 8.66, "electron_affinity": 3.07}, "bottom": {"ionisation_energy": 8.65, "electron_affinity": 3.06}, "gap": 5.59}, "HSE06": {"top": {"ionisation_energy": 8.67, "electron_affinity": 3.18}, "bottom": {"ionisation_energy": 8.67, "electron_affinity": 3.17}, "gap": 5.5}}}, "r²SCAN+rVV10_structure": {"about": "Coordinations are Hoppe's effective ones, with their weighted bond lengths. An anion's charge is Bader's, with its hydrogens'. A face's anions are those down to 1.2 Å under its outer layer of cations.", "space_group_within_0.05_A": "P2_1/c", "its_cut_leaves_two_like_faces": true, "the_crystal": {"coordination": 6.6, "bond_A": 2.143, "bader_charge_e": 2.65, "anions": ["4 O on 3 cations at 2.09 Å, -1.30 e", "4 O on 4 cations at 2.22 Å, -1.35 e"]}, "layers_of_cations_from_the_top": {"coordination": [4.9, 6.5, 6.6, 6.6, 6.5, 4.9], "bond_A": [2.075, 2.138, 2.143, 2.143, 2.138, 2.075], "bader_charge_e": [2.57, 2.64, 2.65, 2.65, 2.64, 2.57]}, "spacings_between_them_A": [2.123, 2.735, 2.169, 2.735, 2.123], "their_changes_from_the_crystal's_percent": [-2.4, 0.1, -0.2, 0.1, -2.4], "each_face's_anions_and_any_foreign_ones_inside": {"top": ["2 O on 2 cations at 1.97 Å, -1.21 e", "2 O on 4 cations at 2.27 Å, -1.38 e"], "bottom": ["2 O on 2 cations at 1.97 Å, -1.21 e", "2 O on 4 cations at 2.27 Å, -1.38 e"]}, "cell_A": [[5.338, 0.0, 0.0], [0.0, 5.406, 0.0], [0.0, 0.0, 27.9]], "fractional_positions": {"O": "0.6908 0.5851 0.7495; 0.8094 0.0851 0.7495; 0.2354 0.5544 0.6877; 0.2646 0.0545 0.6877; 0.7403 0.0097 0.6623; 0.7597 0.5097 0.6623; 0.1641 0.9434 0.6007; 0.3356 0.4435 0.6007; 0.6606 0.7726 0.5749; 0.8393 0.2727 0.5749; 0.2383 0.7001 0.5099; 0.2614 0.2001 0.5098; 0.7382 0.1632 0.4901; 0.7615 0.6632 0.4901; 0.1603 0.0905 0.4251; 0.3391 0.5905 0.4251; 0.6640 0.9198 0.3993; 0.8357 0.4199 0.3993; 0.2401 0.8535 0.3377; 0.2594 0.3534 0.3377; 0.7644 0.8087 0.3122; 0.7350 0.3087 0.3122; 0.3092 0.7777 0.2505; 0.1900 0.2777 0.2505", "Hf": "0.5764 0.2883 0.7130; 0.9237 0.7883 0.7130; 0.4453 0.7759 0.6369; 0.0546 0.2759 0.6369; 0.9501 0.9381 0.5389; 0.5497 0.4380 0.5389; 0.4500 0.9253 0.4611; 0.0497 0.4252 0.4611; 0.9451 0.0873 0.3631; 0.5544 0.5873 0.3631; 0.0760 0.5747 0.2870; 0.4233 0.0747 0.2870"}}, "run_times": ["a crystal's r²SCAN+rVV10 relaxation in VASP, with steps from PET-MAD, 2 runs (12 atoms): 312 to 473 s each on 16 vCPUs (AMD EPYC).", "a search of the faces with the learned potential PET-MAD, 3 runs (36 atoms): 108 to 119 s each on 16 vCPUs (AMD EPYC, Intel Xeon).", "a film's r²SCAN+rVV10 relaxation in VASP, with steps from PET-MAD (36 atoms): 1,728 s on 16 vCPUs (AMD EPYC).", "relaxations with the learned potential PET-MAD, 2 runs (36 atoms): 19 to 21 s each on 8 vCPUs (AMD EPYC).", "a film's single points in VASP, in r²SCAN+rVV10, r²SCAN, PBEsol and the LDA, with Bader's charges by critic2 (36 atoms): 510 s on 16 vCPUs (Intel Xeon).", "a film's one-shot HSE06 single point in VASP, after one in r²SCAN+rVV10 (36 atoms): 321 s on 16 vCPUs (AMD EPYC).", "a film's HSE06 single point in VASP, after one in r²SCAN+rVV10 (36 atoms): 1,909 s on 32 vCPUs (AMD EPYC).", "a crystal's single points in VASP, in r²SCAN+rVV10, r²SCAN, PBEsol and the LDA, with Bader's charges by critic2, 2 runs (12 atoms): 157 to 158 s each on 8 vCPUs (AMD EPYC, Intel Xeon).", "a crystal's one-shot HSE06 single point in VASP, after one in r²SCAN+rVV10, 3 runs (12 atoms): 82 to 135 s each on 8 vCPUs (AMD EPYC, Intel Xeon).", "a crystal's HSE06 single point in VASP, after one in r²SCAN+rVV10, 2 runs (12 atoms): 512 to 631 s each on 16 vCPUs (AMD EPYC).", "a crystal's single points in VASP, in r²SCAN+rVV10, r²SCAN, PBEsol and the LDA, with Bader's charges by critic2 (12 atoms): 176 s on 16 vCPUs (AMD EPYC).", "a crystal's HSE06 single point in VASP, after one in r²SCAN+rVV10 (12 atoms): 583 s on 32 vCPUs (AMD EPYC)."]}